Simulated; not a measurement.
{"formula": "AgPdF6", "space_group": "P-1", "property": "lattice thermal conductivity", "of": {"temperature_K": 300}, "method": {"name": "the phonons' Boltzmann equation with three-phonon, four-phonon and isotope scattering but none by spins, and wave-like tunnelling between branches, on forces from r²SCAN", "program": "The DFT code, phono3py 4.13 and FourPhonon 1.3, with our own scripts for the force constants", "known_error": "In our test of r²SCAN near 300 K on 44 crystals that are bonded in three dimensions, it lay typically 13% above single crystals' measured values and 50% above polycrystals', and one in ten was off by a factor of 2. None of those was a metal or a magnet, or held hydrogen."}, "notes": ["The conductivity is a mean over directions, for the perfect lattice as it is at 0 K, whether or not that survives to this temperature.", "The force constants were fitted to the forces in 86 randomly displaced supercells, with Born charges found by perturbation theory with PBEsol+U, on the crystal as relaxed in that, with a U of 5 eV on Ag.", "The forces are those of the antiferromagnetic state that was calculated, at 0 K. Heat that the spins carry is left out, and so is their scattering of phonons. That scattering would lower the lattice's part, above all where the spins are disordered. In our test at 300 K, MnF₂, MnO and MnTe, and NiO and Fe₂O₃ with a U, came out at 0.7 to 1.4 times their measured conductivities, but Cr₂O₃ at 3.4 times.", "The strongest bonds set the cubic forces' share, which says little of a loosely held atom.", "The carriers' medians are weighted by the heat that each mode carries, and that of the free path needn't be the product of the other two. These medians follow whichever modes still carry the heat, so more scattering can raise them.", "The carriers' speed along a direction is only its part that way, and the figures that name no direction are of the mean.", "Branches are counted from the lowest at each wavevector.", "The phonons' mesh has 1,331 wavevectors, and a listed mode's share of the heat is that of all its equivalent wavevectors together. The modes nearest Γ also stand for the longer waves that the mesh misses, so their shares, and those of the lowest frequencies, depend on the mesh.", "Tunnelling between branches is in the conductivity, and is left out of the shares of the heat and of the medians.", "An element's sites are numbered in the order in which the structure lists them.", "The heat capacity and the diffusivity too are the vibrations' alone.", "Wavevectors q are in the reciprocal axes of the conventional cell.", "The remaining notes are on the crystal's structure and ground state.", "A measured crystal that otherwise matches it is reported with a distortion to a lower symmetry, which the calculated one lacks.", "r²SCAN can choose the wrong magnetic order, or give one to a crystal that really has none."], "caution": "The crystal's structure or ground state is in some doubt; see the notes after the results.", "values": {"conductivity_W_per_m_K": 2.9, "conductivity_by_axis_W_per_m_K": {"a": 2.0, "b": 3.2, "c": 3.6}, "principal_conductivities_W_per_m_K": [1.8, 3.0, 3.8], "isotopically_pure_conductivity_W_per_m_K": 2.9, "conductivity_in_100_nm_grains_W_per_m_K": 2.4, "conductivity_by_axis_within_one_100_nm_grain_W_per_m_K": {"a": 1.7, "b": 2.8, "c": 3.0}, "frequency_below_which_heat_is_carried_in_100_nm_grains_cm-1": {"50%": 55, "90%": 189}, "percent_of_heat_by_the_lowest_three_branches_in_100_nm_grains": 75, "lattice_thermal_diffusivity_mm2_per_s": 1.1, "isochoric_heat_capacity_MJ_per_m3_K": 2.61, "heat_carriers": {"median_free_path_nm": 10, "median_speed_km_per_s": 2.2, "median_lifetime_ps": 4.3, "percent_of_heat_capacity_that_carries_half_the_heat": 2.3}, "heat_carriers_along_the_best_direction": {"median_speed_km_per_s": 1.8, "median_lifetime_ps": 4.2, "percent_of_heat_capacity_that_carries_half_the_heat": 1.4}, "heat_carriers_along_the_worst_direction": {"median_speed_km_per_s": 1.7, "median_lifetime_ps": 4.9, "percent_of_heat_capacity_that_carries_half_the_heat": 0.67}, "frequency_below_which_heat_is_carried_cm-1": {"50%": 49, "90%": 160}, "percent_of_heat_by_frequency_cm-1": {"0 to 50": 51, "50 to 100": 32, "100 to 150": 6, "150 to 200": 3, "200 to 250": 1, "250 to 300": 2, "300 to 350": 3, "over 350": 2}, "percent_of_heat_by_branch": {"1": 29, "2": 28, "3": 21, "4": 4, "5": 3, "6": 1, "7 to 24": 14}, "modes_that_carry_the_most_heat": [{"branch": 3, "at": "q = (0, 0, 1/11)", "equivalent_wavevectors": 2, "frequency_cm-1": 23, "speed_km_per_s": 3.7, "lifetime_ps": 28, "percent_of_heat": 1.5}, {"branch": 3, "at": "q = (0, 1/11, 0)", "equivalent_wavevectors": 2, "frequency_cm-1": 23, "speed_km_per_s": 3.6, "lifetime_ps": 23, "percent_of_heat": 1.3}, {"branch": 3, "at": "q = (1/11, 0, −1/11)", "equivalent_wavevectors": 2, "frequency_cm-1": 23, "speed_km_per_s": 3.7, "lifetime_ps": 21, "percent_of_heat": 1.2}, {"branch": 1, "at": "q = (1/11, 0, 0)", "equivalent_wavevectors": 2, "frequency_cm-1": 9, "speed_km_per_s": 2.3, "lifetime_ps": 55, "percent_of_heat": 1.1}, {"branch": 2, "at": "q = (0, 1/11, −1/11)", "equivalent_wavevectors": 2, "frequency_cm-1": 15, "speed_km_per_s": 1.9, "lifetime_ps": 76, "percent_of_heat": 1.1}, {"branch": 1, "at": "q = (0, 1/11, 0)", "equivalent_wavevectors": 2, "frequency_cm-1": 11, "speed_km_per_s": 3.3, "lifetime_ps": 21, "percent_of_heat": 1.0}, {"branch": 3, "at": "q = (1/11, −1/11, 0)", "equivalent_wavevectors": 2, "frequency_cm-1": 23, "speed_km_per_s": 3.1, "lifetime_ps": 21, "percent_of_heat": 0.9}, {"branch": 2, "at": "q = (1/11, 0, 0)", "equivalent_wavevectors": 2, "frequency_cm-1": 11, "speed_km_per_s": 2.1, "lifetime_ps": 50, "percent_of_heat": 0.9}], "heat_capacity_weighted_anharmonic_linewidth_percent_of_frequency": 3.9, "cubic_forces_at_classical_thermal_displacements_percent_of_harmonic": 19, "four_phonon_percent_of_heat_carrying_phonons_scattering": 13, "tunnelling_percent_of_conductivity": 9}, "structure": {"cell": {"a": 4.959, "b": 4.984, "c": 5.42, "alpha": 90.7, "beta": 113, "gamma": 117.7}, "sites": [["Ag", "1a", 0, 0, 0], ["Pd", "1g", 0, 0.5, 0.5], ["F", "2i", 0.157, 0.2617, 0.7302], ["F", "2i", 0.1753, 0.4327, 0.2604], ["F", "2i", 0.4261, 0.8679, 0.7263]], "relaxed_in": "r²SCAN", "starting_structure": "a calculated one from the Alexandria database"}, "ground_state": {"method": "r²SCAN", "program": "dft", "energy_above_hull_meV_per_atom": 5, "magnetic_order": "antiferromagnetic", "kind_of_order_is_decided_in_this_method": false}, "notes_on_the_results": {"notes": ["The direction of the lowest principal value lies 13° from the normal to b and c.", "The conductivity would be 16% higher without four-phonon scattering, and 3% lower in the relaxation-time approximation.", "Our own correction for the longest sound waves, which phono3py's mesh samples poorly, gives 8% of the conductivity.", "The grains' walls are taken to scatter every phonon. The conductivity in grains includes 0.27 W/(m K) of tunnelling, which was calculated again with the walls' scattering added to the modes' widths. The values by axis within one grain include tunnelling.", "Tunnelling isn't calculated again for the mean values without four-phonon scattering and with one isotope of each element, but is held at 0.27 W/(m K).", "By the fitted force constants, the lowest optical mode at Γ is 101 cm⁻¹, with 100% of its kinetic energy on F (53% on F1 and 35% on F3); and the lowest mode of the waves that double the cell, at q = (1/2, 0, 0), is 36 cm⁻¹, moving the atoms mostly along b, with 37% of its kinetic energy on Ag, 32% on Pd and 31% on F (11% on F1 and 11% on F2). Under 40 cm⁻¹ the fit can be off by tens of cm⁻¹, and can hide a weak instability. A mode can be low because its atoms are heavy, so these shares needn't show which atom is held most loosely.", "A separate calculation of its harmonic spectrum, by frozen waves, found no imaginary mode at its own wavevectors.", "The remaining notes are on the crystal's structure and ground state.", "The crystal's relaxation began in space group R-3 with 8 atoms in the primitive cell, and didn't keep that symmetry.", "The crystal lies 5 meV per atom above another structure of this formula, one from the Materials Project in space group P-1 too but with its atoms arranged differently.", "The magnetic order is undecided, since the lowest states are too close to rank with confidence.", "Without a U, the gap in r²SCAN of a compound with moments on an open d shell can be several times too narrow."]}, "run_times": {"this_property": ["Drawing of randomly displaced supercells: 2 s on 4 vCPUs (Intel Xeon).", "r²SCAN single point, 90 runs (spin-polarised): from 36 s (48 atoms, 25 k-points) to 3.8 min (80 atoms, 48 k-points) on 16 vCPUs, summing to 2.0 h.", "PBEsol+U single point, 4 runs (16 atoms, spin-polarised): from 5 s to 19 s (both of those: 24 k-points, light settings) on 4 vCPUs, summing to 50 s.", "PBEsol+U single point, 2 runs (16 atoms, 192 k-points, spin-polarised): 12 to 18 s each on 16 vCPUs (AMD EPYC).", "PBEsol+U search for the lowest filling of the orbitals, 2 runs (16 atoms, 12 k-points, spin-polarised, light settings): 6 to 7 s each on 4 vCPUs (Intel Xeon).", "PBEsol+U relaxation (16 atoms, 90 k-points, spin-polarised, 7 steps): 17 s on 16 vCPUs (AMD EPYC).", "PBEsol+U single point with band energies, 2 runs (16 atoms, 192 k-points, spin-polarised): 16 s (bands at 22 k-points) and 40 s (bands at 305 k-points) on 16 vCPUs (AMD EPYC).", "PBEsol+U DFPT permittivity and Born charges with their ground state (16 atoms, 192 k-points, further k-points of its own for the field's response, spin-polarised): 65 s on 16 vCPUs (AMD EPYC).", "phono3py and FourPhonon, phonon Boltzmann transport with three-phonon scattering and randomly sampled four-phonon processes, after a fit of force constants to given forces (8 atoms, 1,331 three-phonon q-points): 10 min on 16 vCPUs (AMD EPYC).", "Together these used 35 vCPU-hours."]}}